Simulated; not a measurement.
{"formula": "CeRu2B2", "space_group": "Fddd", "property": "altermagnetism and spin splitting", "method": {"name": "r²SCAN", "program": "dft", "known_error": "Its classing of a given order agreed with a second analysis for all 137 antiferromagnets in our tests, so it is as sure as the calculated order and structure."}, "notes": ["In the calculated order, spins are opposed in half of the Ce–Ce pairs at 3.74 Å. The real crystal's pattern can be another.", "The remaining notes are on the crystal's structure and ground state.", "r²SCAN leaves the 4f electron of trivalent Ce at the Fermi level, which can make an insulator a metal. A partly filled 4f shell has several states in r²SCAN, and a calculation can end in one that is up to 0.1 eV per atom above the lowest.", "r²SCAN can give a metal moments that are too large, or that the real one lacks, and can choose the wrong order."], "structure": {"origin_choice": 2, "cell": {"a": 6.52, "b": 8.995, "c": 10.015}, "sites": [["Ce", "8a", 0.125, 0.125, 0.125], ["Ru", "16g", 0.125, 0.125, 0.4876], ["B", "16f", 0.125, 0.4432, 0.125]], "relaxed_in": "r²SCAN", "starting_structure": "a measured one from the Crystallography Open Database"}, "values": {"is_altermagnet": false, "largest_spin_moment_within_a_sphere_μB": 0.65}, "ground_state": {"method": "r²SCAN", "program": "dft", "energy_above_hull_meV_per_atom": 0, "magnetic_order": "antiferromagnetic"}, "notes_on_the_results": {"notes": ["It isn't an altermagnet, since a translation takes one spin's atoms to the other's, which makes the two spins' bands the same at every k-point. None of the orders that were searched is one.", "The remaining notes are on the crystal's structure and ground state.", "The crystal's relaxation began in space group F222 with 10 atoms in the primitive cell, and ended within 0.03 Å of the higher symmetry of space group Fddd."]}}